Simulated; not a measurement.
{"formula": "HfNi4Ag", "space_group": "F-43m", "property": "Bader charges", "method": {"name": "r²SCAN, with Bader's analysis of the density", "program": "our DFT code", "known_error": "In our tests on over 100 crystals, our DFT code's and VASP's mean charges of an element differed by 0.01 e in the median, and by about 0.3 e at most, in perchlorates, where our DFT code's match a calculation with all the electrons."}, "notes": ["A Bader charge is not an oxidation state: in a salt it's usually smaller, and in an alloy it also counts how the atoms share the space.", "Our own script averages the atoms' charges, and gives any maximum of the density on a bond between two like atoms of a non-metal or metalloid to those atoms.", "Electrons between the atoms, as in an electride, count as an atom's unless the density has a maximum there.", "The values leave out spin–orbit coupling."], "structure": {"cell": {"a": 6.754}, "sites": [["Hf", "4a", 0, 0, 0], ["Ni", "16e", 0.6245, 0.6245, 0.6245], ["Ag", "4c", 0.25, 0.25, 0.25]], "relaxed_in": "r²SCAN", "starting_structure": "a calculated one from the Alexandria database"}, "values": {"mean_charges_e": {"Hf": 1.75, "Ni": -0.36, "Ag": -0.29}, "mean_basin_volumes_Å3": {"Hf": 12.7, "Ni": 12.1, "Ag": 16.1}}, "ground_state": {"method": "r²SCAN", "program": "our DFT code", "energy_above_hull_meV_per_atom": 18, "magnetic_order": "none"}, "run_times": {"this_property": ["Our DFT code, r²SCAN single point with Bader charges (6 atoms, 11×11×11 k-mesh): 14 s on 4 vCPUs (AMD EPYC)."]}}